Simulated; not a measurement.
{"formula": "TiVZn2", "space_group": "P4/mmm", "property": "optical response and colour of a metal", "method": {"name": "r²SCAN", "program": "dft", "known_error": "In our tests on 21 metals, its reflectance near 633 nm missed the measured one by 4 percentage points in the median, but by 19 to 28 in copper, TiN and AuAl₂, and in an earlier test by 38 in VN."}, "notes": ["The spectrum is that of independent particles, without local fields or spin–orbit coupling. The free electrons' damping isn't calculated, but taken as 0.1 eV. The transitions between bands are smeared by 0.1 eV, and their lifetimes, which would smooth peaks and dips, are left out.", "A reflectance is a flat surface's at normal incidence, and the colour is that of its mirror reflection in daylight. They and ε are means over polarisations. The film is free-standing and has that mean ε, and the sunlight is AM1.5G. The sphere is far smaller than the wavelength, and a value for a range is a mean over photon energy.", "These are the figures of the magnetic order that is given, and can change much with that order. The plasma energy and colour can be far off if the moments are false. Its magnetic order, with its orbitals, has less symmetry than the structure, and so adds to any difference between polarisations. Domains, or warmth, would average that part out.", "The lowest plasmon is taken as the first energy at which ε₁ rises through zero with an ε₂ under 2, or under 5 if that zero is sharp. The strongest peak of energy loss can lie far higher. Over 8 eV ε₁ often grazes zero, so the plasmon can be many eV wide, and another zero could have counted. Its energy hasn't been tested against measurement.", "The remaining notes are on the crystal's structure and ground state.", "r²SCAN can give a metal moments that are too large, or that the real one lacks, and can choose the wrong order."], "caution": "The crystal's structure or ground state is in some doubt; see the notes after the results.", "values": {"unscreened_plasma_energy_of_free_electrons_eV": 3.16, "polarisation_of_plasmon_and_onset": "across c", "lowest_plasmon_eV": 15.3, "interband_onset_eV": null, "reflectance_percent": {"450 nm": 53, "550 nm": 54, "633 nm": 54, "650 nm": 54}, "permittivity_at_633_nm": {"ε1": 1.9, "ε2": 21}, "interband_ε2": {"0.5 eV": 56, "0.75 eV": 42, "1 eV": 40, "1.25 eV": 31, "1.5 eV": 23, "2 eV": 21, "3 eV": 14, "5 eV": 5.6}, "colour_CIELAB": {"L*": 78, "a*": -1, "b*": 1, "C*": 1}, "sunlight_absorbed_by_an_opaque_piece_percent": 43, "daylight_through_a_10_nm_film_percent": 22, "width_of_hyperbolic_range_eV": null, "absorption_of_a_small_sphere_in_water_um2_per_um3": {"400 to 700 nm": 15, "700 to 1350 nm": 5.2}, "mean_interband_ε2_from_800_to_2500_nm": 37}, "structure": {"cell": {"a": 3.829, "c": 3.969}, "sites": [["Ti", "1a", 0, 0, 0], ["V", "1c", 0.5, 0.5, 0], ["Zn", "2e", 0, 0.5, 0.5]], "relaxed_in": "r²SCAN", "starting_structure": "a calculated one from the Alexandria database"}, "ground_state": {"method": "r²SCAN", "program": "dft", "energy_above_hull_meV_per_atom": 60, "magnetic_order": "antiferromagnetic"}, "notes_on_the_results": {"notes": ["The free electrons' plasma energy is 3.16 eV (3.6 across c and 2.1 along c). The plasmon is given for light polarised across c, where the crystal conducts best. That polarisation's ε₁ first rises through zero at 1.44 eV, but with an ε₂ of 20 that is too damped to count as a plasmon. The lowest zero that is sharp, or has little loss, is the plasmon at 15.30 eV.", "Up to 8 eV, the mean ε₂ of the transitions between bands has a local peak of 11 at 6.3 eV. For light polarised across c, the ε₂ of the transitions between bands is already over 1 at 0.3 eV, the lowest energy that is looked at, so no onset is given. A clear window, in which it stays under 1 just above the plasmon, is looked for only where the plasmon lies under 5 eV.", "At 633 nm, by axis, ε is 4.3 + 20i across c and −2.9 + 23i along c. Depending on the polarisation, it reflects 51% across c and 58% along c, a contrast of 7 points.", "Between 0.5 and 5 eV, a small sphere of it in water absorbs with its most prominent peak at 4.63 eV, where its cross-section for each volume is 71 μm² per μm³ and ε is −0.22 + 4.1i for the polarisation that absorbs most. The sphere's plasmon needs ε₁ near −3.5 and a small ε₂.", "From 0.3 eV, the lowest energy that is looked at, to 2.94 eV, ε₁ is negative for one polarisation and positive for another, and that is the widest of several such stretches. But to count as hyperbolic it has to be larger in size than ε₂ in both, and no such range is 0.05 eV wide. Within that stretch it comes nearest at 0.77 eV, where ε is −4.7 + 46i across c and 13 + 39i along c.", "The order of its spins splits polarisations that the structure makes alike, so its contrast between polarisations and any hyperbolic range may owe something to that order, and aren't given as values.", "The remaining notes are on the crystal's structure and ground state.", "In its magnetic order, a distortion strains the crystal by up to 1.0%, which is averaged out in the structure that is given."]}, "run_times": {"this_property": ["r²SCAN single point with independent-particle optics (8 atoms, 12×12×12 k-mesh, 107 bands, k·p interpolation between the k-points, spin-polarised): 2.1 min on 16 vCPUs (AMD EPYC)."]}}